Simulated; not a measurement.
{"formula": "ZrVSb", "space_group": "I4/mmm", "property": "magnetic moments under pressure", "method": {"name": "r²SCAN, from cells of slightly less and more volume with the shape and atoms relaxed, at 0 K", "program": "dft", "known_error": "In our tests of r²SCAN on three strongly magnetic metals, the net moment's fall with pressure was within 12% of the measured one in two of them, but three times too small in YFe₂, and in 29 crystals whose d ln m/d ln V was 1 or more, another meta-GGA found no magnetic order in half, and typically differed by a factor of two in the rest."}, "notes": ["r²SCAN can give V, Cr or Mn moments that are too large, or that the real metal lacks, and may then make it far too soft. In one test, on ten metals in which a third or more of the atoms were of those elements and had at least 1 μB, three bulk moduli were 24 to 43% below the measured ones, and the rest within 18%.", "The values leave out spin–orbit coupling.", "The remaining notes are on the crystal's structure and ground state.", "r²SCAN's large moments on V made several metals' volumes over 5% too large in our tests."], "caution": "The crystal's structure or ground state is in some doubt; see the notes after the results.", "values": {"log_moment_slope_with_log_volume": 2.89, "hydrostatic_bulk_modulus_GPa": 115}, "structure": {"cell": {"a": 4.019, "c": 14.747}, "sites": [["Zr", "4e", 0, 0, 0.1708], ["V", "4c", 0, 0.5, 0], ["Sb", "4e", 0, 0, 0.3702]], "relaxed_in": "r²SCAN", "starting_structure": "a calculated one, made by putting other elements into a structure from the Materials Project or the Crystallography Open Database and relaxing it with the learned potential PET-OMat"}, "ground_state": {"method": "r²SCAN", "program": "dft", "energy_above_hull_meV_per_atom": 14, "magnetic_order": "antiferromagnetic"}, "notes_on_the_results": {"notes": ["With 2% less and more volume (steps of 0.02 in ln V), and the shape and atoms relaxed, in the same magnetic order, the pressure changes by +2.42 and −2.20 GPa, which is a bulk modulus of 115 GPa. Each 1% of volume changes a by 0.33% and c by 0.34%.", "The integral of the spin density's size, which is 0.65 μB per atom, changes by −5.80% when squeezed and by +5.74% when stretched, so d ln m/d ln V is 2.89.", "The remaining notes are on the crystal's structure and ground state.", "Only some starts reach its moments, and DFT often gives such a metal moments that the real one lacks, so this one's may not be real."]}, "run_times": {"this_property": ["r²SCAN relaxation in a fixed cell, 7 runs (6 atoms, 800 k-points, spin-polarised): from 12 s (1 step) to 28 s (4 steps) on 16 vCPUs (AMD EPYC), summing to 2.2 min."]}}